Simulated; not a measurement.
{"formula": "TaFe2Al5", "space_group": "I4/mmm", "property": "plasma frequency and Fermi velocity", "method": {"name": "r²SCAN", "program": "The DFT code and BoltzTraP2 26.3.1", "known_error": "In our tests on 28 metals, its plasma frequencies missed the measured ones by 13% in the median and were mostly too high, most of all in the magnets Fe and FeSn, at 1.7 and 2.6 times the measured."}, "notes": ["BoltzTraP2 interpolated the bands from 2907 irreducible k-points. The sums over the Fermi surface are at 300 K, without spin–orbit coupling, averaged over magnetic domains. The plasma frequency is Drude's, unscreened. All electrons are taken to have one mean free path λ, which isn't calculated. Correlations that make electrons heavier are left out.", "These are the figures of the magnetic order that is given, and can change much with that order.", "The remaining notes are on the crystal's structure and ground state.", "r²SCAN puts the magnetic metals Cr, Fe and Co too low in energy beside many of their compounds, so one that has been made can seem unstable, most of all where that element is among its competing phases.", "r²SCAN can give a metal moments that are too large, or that the real one lacks, and can choose the wrong order."], "caution": "The crystal's structure or ground state is in some doubt; see the notes after the results.", "values": {"plasma_frequency_eV": 1.95, "rms_fermi_velocity_1e5_m_per_s": 2.44, "resistivity_times_mean_free_path_1e-16_ohm_m2": 35.8, "lowest_plasma_frequency_eV": 1.82, "highest_plasma_frequency_eV": 2.01, "resistivity_times_mean_free_path_along_best_axis_1e-16_ohm_m2": 33.5, "resistivity_times_mean_free_path_along_worst_axis_1e-16_ohm_m2": 41.5}, "structure": {"cell": {"a": 3.885, "c": 14.912}, "sites": [["Ta", "2a", 0, 0, 0], ["Fe", "4e", 0, 0, 0.247], ["Al", "2b", 0, 0, 0.5], ["Al", "8g", 0, 0.5, 0.1403]], "relaxed_in": "r²SCAN", "starting_structure": "a calculated one from the Alexandria database"}, "ground_state": {"method": "r²SCAN", "program": "dft", "energy_above_hull_meV_per_atom": 60, "magnetic_order": "antiferromagnetic", "kind_of_order_is_decided_in_this_method": false}, "notes_on_the_results": {"notes": ["The plasma frequency is 2.01 eV in the ab plane and 1.82 along c, with a root mean square of 1.95. On their own k-mesh, these sums have 0.35 states per eV and atom at the Fermi level.", "The resistivity times λ is 33.5 × 10⁻¹⁶ Ω m² in the ab plane and 41.5 along c, with a harmonic mean of 35.8.", "The remaining notes are on the crystal's structure and ground state.", "The magnetic order is undecided, since the lowest states are too close to rank with confidence.", "In its magnetic order, a distortion strains the crystal by up to 1.2%, which is averaged out in the structure that is given."]}, "run_times": {"this_property": ["r²SCAN single point with band energies, 14 runs (16 atoms, 400 k-points, spin-polarised): from 15 s (bands at 80 k-points) to 1.9 min (bands at 320 k-points) on 16 vCPUs, summing to 7.8 min.", "BoltzTraP2, band interpolation and Boltzmann transport, 5 runs (16 atoms, 14 bands): from 4 s (80 irreducible k-points) to 90 s (2,907 irreducible k-points) on 4 vCPUs (Intel Xeon), summing to 2.1 min.", "Together these used 2.2 vCPU-hours."]}}